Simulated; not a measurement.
{"formula": "TlBiS2", "space_group": "R-3m", "property": "the gap and the moments in a hybrid functional", "method": {"name": "a hybrid functional, starting from the crystal as relaxed in r²SCAN+rVV10", "program": "dft", "settings": {"hybrid": "B3LYP"}, "run_in": "B3LYP", "as_run": ["The DFT code calculated the crystal as relaxed in r²SCAN+rVV10, with no atom moved, in B3LYP, which has 20% exact exchange at every range, with parameters fitted to molecules."], "in_general": "Bands and any moments are made self-consistent in the hybrid from the ground state's magnetic order, with atoms held and without spin–orbit coupling. The less a crystal screens, the more exact exchange it needs. In our tests against 125 nonmagnetic solids' measured gaps, HSE06 was mostly nearer where PBE0 gave under 5 eV, which averaged 0.5 too wide. PBE0 was nearer above. Beyond 6.5 eV both fell short. The DFT code gives the levels and the moments, and our own scripts find the band edges among them.", "caveats": ["Spin–orbit coupling, which is left out, may narrow or close this gap. In our tests on 266 insulators with bismuth, pooled over methods from PBE and r²SCAN to hybrids and G₀W₀, it took 0.45 eV off the gap in the median, and up to 1.7."]}, "notes": ["The DFT code calculated the crystal as relaxed in r²SCAN+rVV10, with no atom moved, in B3LYP, which has 20% exact exchange at every range, with parameters fitted to molecules."], "values": {"band_gap_by_B3LYP_in_eV": 1.3}, "structure": {"cell": {"a": 4.095, "c": 22.098}, "sites": [["Tl", "3a", 0, 0, 0], ["Bi", "3b", 0, 0, 0.5], ["S", "6c", 0, 0, 0.2376]], "relaxed_in": "r²SCAN+rVV10", "starting_structure": "a measured one from the Crystallography Open Database"}, "notes_on_the_results": {"notes": ["Band gap (B3LYP): 1.30 eV, direct, at Γ. Spin–orbit coupling, which is left out, may narrow or close this gap. In our tests on 266 insulators with bismuth, pooled over methods from PBE and r²SCAN to hybrids and G₀W₀, it took 0.45 eV off the gap in the median, and up to 1.7. r²SCAN+rVV10's own gap is 0.60 eV, and direct."]}, "run_times": {"this_calculation": ["B3LYP single point (4 atoms, 196 k-points): 10 s on 16 vCPUs (AMD EPYC).", "B3LYP single point with band energies (4 atoms, 196 k-points, bands at 1 k-point): 15 s on 16 vCPUs (Intel Xeon).", "Together these used 6.7 vCPU-minutes."]}}